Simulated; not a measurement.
{"formula": "Ba2In2Bi2As", "space_group": "C2/m", "property": "orbital make-up of the electronic states", "method": {"name": "r²SCAN+rVV10, with Löwdin's projections of the states", "program": "our DFT code", "known_error": "In our tests on 61 crystals, our DFT code and VASP agreed within 0.05 eV on a centre and 1 point on a share nine times in ten, but another choice of orbitals often changes a share by 10 to 60% of itself, and typically moves a centre by 0.1 eV, or by 0.3 for an early metal's d and 0.7 for a metal's p."}, "notes": ["Our DFT code projects the states on free atoms' orbitals, made orthogonal by Löwdin's method, and our own script averages over energy, so counts and shares are approximate.", "A shell's centre is the mean energy of the middle 80% of its filled states, over all its element's atoms, and its marks are the means around their 10% and 90% points. Its count includes its share of the bonds, so a formally empty shell has one too.", "Energies are from the Fermi level, and states are counted down to −17 eV. A shell may have gaps between its marks, so its centre is a mean and needn't be a level. Weight in a distant band can pull a mark far out, and the centre too.", "Densities of states are of both spins, and are converged to about 5%, except beside narrow peaks and in dips. Those at the Fermi level are averaged over about 0.1 eV, so beside a steep edge they take in its tail.", "The rest of the states lies in shells that aren't named, such as most elements' outer s, or in no orbital, as between the atoms. Most metals' empty p shells aren't projected on, so their neighbours' counts and shares take in part of that weight.", "The empty d shell of Ba is projected on for the shares, and not for the counts.", "The d shell of Ba is wide enough to take in part of the neighbours' states, so its weight at the Fermi level can be too high.", "These states are calculated without spin–orbit coupling, which would split Ba 5p, Bi 6p and In 5p."], "structure": {"cell": {"a": 13.201, "b": 4.37, "c": 8.644, "beta": 110.48}, "sites": [["Ba", "4i", 0.4947, 0, 0.7285], ["In", "4i", 0.2158, 0, 0.1022], ["Bi", "4i", 0.2106, 0, 0.6151], ["As", "2a", 0, 0, 0]], "relaxed_in": "r²SCAN+rVV10", "starting_structure": "a calculated one from the Alexandria database"}, "values": {"filled_shells": {"Ba 5p": {"electrons_per_atom": 6.0, "centre_eV": -13.92, "lower_mark_eV": -14.2, "upper_mark_eV": -13.3}, "In 5s": {"electrons_per_atom": 1.3, "centre_eV": -5.14, "lower_mark_eV": -8.6, "upper_mark_eV": -1.5}, "In 5p": {"electrons_per_atom": 1.9, "centre_eV": null, "lower_mark_eV": null, "upper_mark_eV": -0.7}, "Bi 6s": {"electrons_per_atom": 1.8, "centre_eV": -10.69, "lower_mark_eV": -11.7, "upper_mark_eV": -7.5}, "Bi 6p": {"electrons_per_atom": 3.7, "centre_eV": -2.12, "lower_mark_eV": -5.0, "upper_mark_eV": -0.8}, "As 4s": {"electrons_per_atom": 1.6, "centre_eV": -10.37, "lower_mark_eV": -12.4, "upper_mark_eV": -8.1}, "As 4p": {"electrons_per_atom": 4.4, "centre_eV": -2.14, "lower_mark_eV": -5.4, "upper_mark_eV": -1.2}}, "states_at_the_fermi_level_per_eV_per_atom": 0.27, "mean_states_per_eV_per_atom_in_ranges_from_the_fermi_level": {"−1.5 to 0 eV": 0.51, "−0.3 to 0 eV": 0.28, "0 to 0.3 eV": 0.27, "0 to 1.5 eV": 0.43}, "shares_at_the_fermi_level_percent": {"Bi 6p": 40, "In 5p": 24, "Ba 5d": 14, "In 5s": 7, "As 4p": 6, "Bi 6s": 4, "the rest": 4}, "states_at_the_fermi_level_per_eV_per_atom_of_its_element": {"Ba 5d": 0.13, "In 5s": 0.071, "In 5p": 0.23, "Bi 6s": 0.035, "Bi 6p": 0.38, "As 4s": 0.007, "As 4p": 0.11}}, "ground_state": {"method": "r²SCAN+rVV10", "program": "our DFT code", "energy_above_hull_meV_per_atom": 75, "magnetic_order": "none"}, "notes_on_the_results": {"notes": ["Part of In 5p lies far down, among the s bands, which pull its lower mark down to −10.9 eV, and can pull its centre too, which comes out at −3.52 eV, so neither is given as a value.", "Within 1.5 eV of the Fermi level the density of states, per eV and atom and averaged over about 0.1 eV, is highest (1.25) at the lower end of that range. Within 1.5 eV of the Fermi level it is lowest (0.24) at −0.75 eV."]}, "run_times": {"this_property": ["Our DFT code, r²SCAN+rVV10 single point with density of states, 2 runs (7 atoms, 405 k-points, 2,048-point k-mesh for the density of states): 58 to 63 s each on 16 vCPUs (AMD EPYC).", "Of these, the runs added for the analysis of the shells (methods run: r²SCAN+rVV10) used 15 vCPU-minutes.", "Of these, the runs added for the analysis of the Fermi level (methods run: r²SCAN+rVV10) used 17 vCPU-minutes.", "A calculation may also rest on runs that weren't added for it."]}}